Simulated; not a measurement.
{"step": "CH2CH2OH* → CH2CHOH* + H*", "face": "Ni(111)", "about": "Part of a network of reactions for the thermal atomic layer deposition of Ni on itself. The slab was cut from the crystal at rev-vdW-DF2's lattice (a = 3.497 Å), and is 6.1 Å thick, with its lowest 50% of atoms held. It's a magnet in rev-vdW-DF2, with up to 0.7 μB on an atom, and the learned potentials that proposed its structures take no spin. In rev-vdW-DF2's tests of this slab with Cl, CO and an adatom, a finer k-mesh than the energies' moved an energy of adsorption by up to 0.01 eV (0.8%), a wider cell (where the site was the same) by 0.007 eV (0.4%), and more held layers by 0.01 eV (0.6%), where the percentages are of those energies' mean size. r²SCAN+rVV10 makes the clean slab a stronger magnet than rev-vdW-DF2 does (0.81 μB an atom against 0.65), and can stand apart on it: counted from CH₄ and H₂, it puts a C atom 0.48 eV higher, against at most 0.13 on the pure metals without spin.", "method": "Plane-wave PAW DFT in our DFT code. rev-vdW-DF2 made the structures and vibrations, from starts that learned potentials proposed, and r²SCAN+rVV10, optB88-vdW and RPBE are single points on those structures. optB88-vdW is close kin to rev-vdW-DF2, so their agreement shows little, and RPBE has no dispersion, so it binds large fragments too weakly. A star marks what is adsorbed. Each fragment is alone in its cell on a clean face, where a film that grows is crowded and rough. Energies are electronic, with no zero-point energy unless they say so. The slab is Ni64, with its lowest 32 atoms held, in a cell of 0.85 nm² by 22.5 Å, with a dipole correction. Its k-mesh is 2×2 shifted for structures and 3×3 shifted for energies, which are extrapolated from a Gaussian smearing of 0.2 eV. Each energy had a search for lower electronic states. rev-vdW-DF2's also tested for a magnet, and the other methods have spin only where it found one. Wavenumbers are with the slab held still, so by the reduced mass the stretch of a bond to one of its atoms is too low, by up to about half where that atom is much the lighter. Reactants and products are each at their lowest found, and apart, from runs that aren't among those timed here. Atoms count as bonded within 1.22 times the sum of their covalent radii plus 0.1 Å, and hollows of different stacking aren't told apart.", "search": "The learned potential PET-MAD began 18 scans and 40 guesses with the bonds half made, and refined the lowest, which it also tried at 24 other places. Another learned potential climbed from 32 copies of the lowest tops. DFT tried 2 of the lowest paths, and a lower one may exist. Moves between sites and conformers are taken to be faster than the step. One calculator jumped between all these structures, which is the likely cause of any warning on its trajectory's energy.", "known_errors": ["Against 15 barriers of small molecules on Ru, Rh, Ir and NiAl, derived from measurements (three are those of functionals that match molecular beams, one of them RPBE), the mean absolute error was 0.41 eV (46% of the mean size) in rev-vdW-DF2, 0.50 (55%) in r²SCAN+rVV10, 0.35 (39%) in optB88-vdW and 0.16 (18%) in RPBE. On average rev-vdW-DF2 put the 7 from the gas 0.56 eV (77%) too low, the 5 splittings on the surface 0.29 eV (31%) too low and the 3 recombinations 0.28 eV (22%) too high. In rev-vdW-DF2, 29 differences between them of over 0.2 eV (0.87 on average) were 58% off, and 86% had the right sign. So rev-vdW-DF2 missed our pass mark (0.2 eV and 25%, with differences under 50% off and 85% right in sign). RPBE met it. Trends between faces are barely tested. No measured case had a halogen, a precursor or a large ligand, or was on Mo or a silicide.", "A random 162 steps were searched again on PET-MAD alone, about three times as hard and from another seed. In rev-vdW-DF2 its top was over 0.1 eV lower (about 14% of a typical barrier) in 24, and that much higher in 11. Only 10 of the lower ones were converged saddles that lead to the products, and those were at most 0.5 eV lower.", "As a test of the program alone, VASP made r²SCAN+rVV10 single points on the same structures for 1099 steps of smaller fragments without spin. Its barriers differed from our DFT code's by a mean 0.004 eV (0.6% of their mean size), and by at most 0.03."], "outcome": "The top is a saddle that was converged on DFT's forces, with a negative curvature along its mode. DFT relaxations from its two sides gave the structures before and after it. Those could stop at 0.05 eV/Å, so either may be a shelf and no true minimum.", "top_above_the_reactants_eV": {"rev-vdW-DF2": 0.4, "r²SCAN+rVV10": 0.38, "optB88-vdW": 0.59, "RPBE": 0.65, "range": "0.27 eV, 53% of their mean size (0.21 eV without RPBE)"}, "reaction_energy_eV": {"rev-vdW-DF2": -0.35, "r²SCAN+rVV10": -0.27, "optB88-vdW": -0.18, "RPBE": -0.16, "range": "0.19 eV, 79% of their mean size (0.17 eV without RPBE)", "signs": "agree"}, "rates": {"about": "By transition-state theory, at kT/h over the highest in free energy of the top and the two sides, with no tunnelling, diffusion or count of equivalent paths. Where two fragments meet, a constant is per site, and is to be multiplied by both coverages. The adsorbate's atoms vibrate harmonically on a rigid slab, with imaginary modes and those under 50 cm⁻¹ raised to that, which understates the entropy of what is loosely bound.", "°C": [200, 300, 400], "forward": {"rev-vdW-DF2_zero_point_change_to_the_top_eV": -0.2, "rev-vdW-DF2_prefactor_over_the_top_at_300_°C_per_s": "4.3e+12", "log10_rate_constant_per_s": {"rev-vdW-DF2": [10.4, 10.8, 11.1], "r²SCAN+rVV10": [10.6, 11.0, 11.3], "optB88-vdW": [8.4, 9.2, 9.8], "RPBE": [7.7, 8.6, 9.3], "range": [2.9, 2.4, 2.0], "range_without_RPBE": [2.2, 1.8, 1.5]}}, "backward": {"rev-vdW-DF2_zero_point_change_to_the_top_eV": -0.01, "rev-vdW-DF2_prefactor_over_the_top_at_300_°C_per_s": "5.9e+12", "log10_rate_constant_per_s": {"rev-vdW-DF2": [4.9, 6.3, 7.3], "r²SCAN+rVV10": [6.0, 7.2, 8.1], "optB88-vdW": [4.7, 6.1, 7.1], "RPBE": [4.2, 5.7, 6.8], "range": [1.8, 1.5, 1.3], "range_without_RPBE": [1.3, 1.1, 1.0]}}}, "in_rev-vdW-DF2": {"apart": {"CH2CH2OH*": "C to 1 Ni; O to 1 Ni", "CH2CHOH*": "C to 3 Ni; C to 1 Ni", "H*": "H to 3 Ni"}, "along_the_path": {"before": {"eV_against_the_top_on_the_structures_mesh": -0.39, "parting_C4–H5_Å": 1.11, "bonded": "C to 1 Ni; O to 1 Ni"}, "top": {"eV_against_the_top_on_the_structures_mesh": 0.0, "parting_C4–H5_Å": 1.42, "bonded": "C to 3 Ni; C to 1 Ni; H to 1 Ni"}, "after": {"eV_against_the_top_on_the_structures_mesh": -0.56, "parting_C4–H5_Å": 2.32, "bonded": "C to 3 Ni; C to 1 Ni; H to 3 Ni"}}, "at_the_top": {"bonds_to_the_slab_Å": {"C1–Ni(s)": [2.1, 2.12, 2.24], "C4–Ni(s)": [2.06], "H5–Ni(s)": [1.59]}, "own_bonds_Å": {"C1–H2": 1.13, "C1–H3": 1.11, "C1–C4": 1.49, "C4–H6": 1.1, "C4–O7": 1.42, "O7–H8": 0.98}, "bader_charge_e": -0.29, "bader_charges_e": {"C1": -0.28, "H2": 0.05, "H3": 0.05, "C4": 0.37, "H5": -0.05, "H6": 0.07, "O7": -1.05, "H8": 0.56}, "work_function_eV": {"clean": 5.33, "with_it": 4.35}, "d_band_centre_of_the_bonded_atoms_when_clean_eV": -1.46, "moment_of_the_cell_μB": {"clean": 41.45, "with_it": 40.58}, "largest_move_of_a_slab_atom_Å": 0.1, "wavenumbers_cm-1": "824i 82 118 179 208 325 442 480 528 587 745 893 1008 1023 1061 1125 1196 1288 1322 1652 2629 2883 2974 3513", "structure_Å": "C1 0.00 0.00 1.65; H2 1.02 0.40 1.92; H3 -0.09 -1.00 2.12; C4 -1.04 0.96 2.11; H5 -2.18 1.18 1.30; H6 -1.64 0.64 2.97; O7 -0.47 2.26 2.27; H8 -1.19 2.91 2.40; Ni(s) -1.33 0.58 0.10; Ni(s) -0.07 -1.57 0.05; Ni(s) 1.21 0.57 0.04"}}, "run_times": ["a search for a fragment's poses with the learned potential PET-MAD (72 atoms): 636 s on 16 vCPUs (Intel Xeon).", "a search for a step's saddles with the learned potential PET-MAD (72 atoms): 1,389 s on 16 vCPUs (Intel Xeon).", "rev-vdW-DF2 search for a saddle and its ends in our DFT code, with the learned potential PET-MAD choosing the steps (72 atoms): 890 s on 16 vCPUs (AMD EPYC).", "rev-vdW-DF2 relaxation of a slab in our DFT code (64 atoms): 78 s on 16 vCPUs (AMD EPYC).", "rev-vdW-DF2 single point on a slab in our DFT code, with a search for lower electronic states, 3 runs (64 to 72 atoms): 145 to 340 s each on 16 vCPUs (AMD EPYC, Intel Xeon).", "r²SCAN+rVV10 single point on a slab in our DFT code, with a search for lower electronic states, 2 runs (64 to 72 atoms): 400 to 550 s each on 16 vCPUs (AMD EPYC, Intel Xeon).", "optB88-vdW single point on a slab in our DFT code, with a search for lower electronic states, 2 runs (64 to 72 atoms): 158 to 515 s each on 16 vCPUs (AMD EPYC, Intel Xeon).", "RPBE single point on a slab in our DFT code, with a search for lower electronic states, 2 runs (64 to 72 atoms): 292 to 316 s each on 16 vCPUs (Intel Xeon).", "searches for saddles and their ends with a learned potential, and not DFT (72 atoms): 9 s on one shared H100.", "rev-vdW-DF2 force constants of an adsorbate by finite differences in our DFT code, 2 runs (72 atoms): 489 to 645 s each on 16 vCPUs (AMD EPYC, Intel Xeon)."]}